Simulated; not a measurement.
{"formula": "C10H18N4O6", "space_group": "P-1", "property": "relaxed structure and formation energy", "method": {"name": "r²SCAN+rVV10", "program": "dft", "known_error": "On molecular and organic crystals with hydrogen in our tests, none with a Hubbard U, it put 14 formation energies 0.1 eV per atom below their measured enthalpies, and made volumes 5% too small, on average. Its competing phases and elements may have used any of our builds. Put on one zero, their energies agreed within 0.13 meV per atom in nine of ten, but about one magnetic run in fifty ended in another state."}, "notes": ["The hull is built from a list of measured and predicted phases of these elements, in the same method. Most of those were relaxed by a learned potential and then loosely by DFT, which in a few left the potential's cell as it was.", "The formation energy leaves out zero-point energy, which matters with so much hydrogen, and in our tests those of compounds rich in N–H bonds lay 0.06 to 0.19 eV per atom below their measured enthalpies.", "The cohesive energy is relative to free atoms, and not to free molecules.", "An organic compound can lie far above the hull and still keep, since its bonds change only over high barriers.", "The groups are judged by their atoms' distances, and leave out bonds to metals.", "A label such as C1 counts that element's sites, in the structure's order.", "The formation energy is relative to graphite, H₂ molecules, O₂ molecules and N₂ molecules.", "Our list of phases has no other structure of this formula, so none was compared.", "In a crystal of molecules, the gap in r²SCAN+rVV10 was typically 35 to 45% narrower than by G₀W₀ in our tests."], "values": {"formation_energy_eV_per_atom": -0.492, "energy_above_hull_meV_per_atom": 121, "cohesive_energy_eV_per_atom": 4.58, "band_gap_eV": 4.67, "gap_is_direct": false, "least_direct_gap_eV": 4.69, "density_g_per_cm3": 1.55, "volume_Å3_per_atom": 8.2, "magnetic_order": "none", "covalent_groups_of_non_metals_per_formula_unit": {"C3H6N2O": 2, "C4H6O4": 1}, "dimensions_of_bonding": 0, "is_polar": false, "nearest_neighbours_Å": {"H–N": 1.01, "H–O": 1.03, "C–H": 1.09, "C–O": 1.23}, "neighbours": {"C1, C4, C6 and C8": "2 H at 1.09 to 1.10 Å (108 to 109° apart), 1 N at 1.46 Å and 1 C at 1.54 Å (N–C–C 102°)", "C2 and C10": "2 H at 1.09 to 1.10 Å (106° apart) and 2 C at 1.50 to 1.51 Å (C–C–C 113°)", "C3 and C5": "1 O at 1.25 Å and 2 N at 1.35 to 1.36 Å", "C7 and C9": "2 O at 1.23 to 1.31 Å (123 to 124° apart) and 1 C at 1.50 Å", "H1, H4, H6, H7, H8, H9, H10, H11, H12, H14, H15 and H17": "1 C at 1.09 to 1.10 Å", "H2 and H5": "1 N at 1.02 Å, facing 1 O at 1.87 to 1.90 Å (N–H···O 159 to 162°)", "H3 and H16": "1 N at 1.01 to 1.02 Å, facing 1 O at 2.00 to 2.06 Å (N–H···O 152 to 155°)", "H13 and H18": "1 O at 1.03 Å, facing 1 O at 1.48 to 1.50 Å (O–H···O 169 to 170°)", "O1, O2, O3 and O4": "1 C at 1.23 to 1.25 Å", "O5 and O6": "1 H at 1.03 Å and 1 C at 1.31 Å", "N1, N2, N3 and N4": "1 H at 1.01 to 1.02 Å and 2 C at 1.35 to 1.46 Å (C–N–C 110 to 112°)"}, "lowest_mixture_of_other_formulas": [{"formula": "(NH4)2CO3·H2O", "space_group": "Pnma", "share_of_atoms": 0.447, "formation_energy_eV_per_atom": -0.855, "structure_is_from": "OQMD"}, {"formula": "C", "share_of_atoms": 0.224}, {"formula": "NH3·H2O", "space_group": "Pbca", "share_of_atoms": 0.184, "formation_energy_eV_per_atom": -0.675}, {"formula": "NH4CH2O2N", "space_group": "Ibam", "share_of_atoms": 0.145, "formation_energy_eV_per_atom": -0.731, "structure_is_from": "the Materials Project"}], "energy_above_that_mixture_meV_per_atom": 121}, "structure": {"cell": {"a": 5.425, "b": 9.409, "c": 12.681, "alpha": 104.23, "beta": 92.9, "gamma": 94.81}, "sites": [["C", "2i", 0.0336, 0.2888, 0.4037], ["C", "2i", 0.0928, 0.0591, 0.9903], ["C", "2i", 0.0997, 0.4875, 0.7924], ["C", "2i", 0.2189, 0.4528, 0.0949], ["C", "2i", 0.2151, 0.0994, 0.2929], ["C", "2i", 0.2337, 0.6218, 0.1388], ["C", "2i", 0.2694, 1.0011, 0.9063], ["C", "2i", 0.269, 0.3522, 0.3617], ["C", "2i", 0.4079, 0.1799, 0.5921], ["C", "2i", 0.444, 0.9209, 0.4848], ["H", "2i", 0.0021, 0.8583, 0.0391], ["H", "2i", 0.0754, 0.9481, 0.6226], ["H", "2i", -0.007, 0.7377, 0.2585], ["H", "2i", 0.0252, 0.3312, 0.4916], ["H", "2i", 0.069, 0.7019, 0.8688], ["H", "2i", 0.1333, 0.6873, 0.6384], ["H", "2i", 0.2017, 0.118, 0.0656], ["H", "2i", 0.1918, 0.6752, 0.0735], ["H", "2i", 0.2245, 0.4204, 0.0062], ["H", "2i", 0.2372, 0.4465, 0.3293], ["H", "2i", 0.2569, 0.911, 0.4451], ["H", "2i", 0.3705, 0.4072, 0.1316], ["H", "2i", 0.384, 0.3872, 0.6591], ["H", "2i", 0.4164, 0.6685, 0.1774], ["H", "2i", 0.4198, 0.3856, 0.426], ["H", "2i", 0.4898, 0.2235, 0.2405], ["H", "2i", 0.4249, 0.878, 0.5569], ["H", "2i", 0.4384, 0.9389, 0.1606], ["O", "2i", 0.2379, 0.1373, 0.6407], ["O", "2i", 0.2489, 0.8741, 0.8491], ["O", "2i", 0.2468, 0.9712, 0.242], ["O", "2i", 0.2806, 0.507, 0.7382], ["O", "2i", 0.4474, 0.1012, 0.9002], ["O", "2i", 0.4819, 0.3192, 0.6031], ["N", "2i", 0.0202, 0.5958, 0.871], ["N", "2i", 0.0451, 0.6393, 0.2175], ["N", "2i", 0.0618, 0.1315, 0.3746], ["N", "2i", 0.3267, 0.2261, 0.2767]], "relaxed_in": "r²SCAN+rVV10", "before_relaxation": {"source": "a measured one from the Crystallography Open Database", "space_group": "P-1", "cell": {"a": 5.51, "b": 9.529, "c": 13.03, "alpha": 104.84, "beta": 91.94, "gamma": 95.09}, "sites": [["C", "2i", 0.0363, 0.2879, 0.4007], ["C", "2i", 0.0901, 0.0584, 0.9893], ["C", "2i", 0.097, 0.4834, 0.7928], ["C", "2i", 0.2194, 0.4567, 0.0963], ["C", "2i", 0.2204, 0.1017, 0.2916], ["C", "2i", 0.2319, 0.6237, 0.138], ["C", "2i", 0.2637, 0.9991, 0.9063], ["C", "2i", 0.2712, 0.3519, 0.3621], ["C", "2i", 0.404, 0.1776, 0.5905], ["C", "2i", 0.446, 0.9213, 0.4846], ["H", "2i", 0.0009, 0.8693, 0.0343], ["H", "2i", 0.0103, 0.9324, 0.6007], ["H", "2i", 0.0191, 0.7256, 0.2585], ["H", "2i", 0.0274, 0.3249, 0.4786], ["H", "2i", 0.0894, 0.6799, 0.8916], ["H", "2i", 0.1108, 0.6899, 0.6355], ["H", "2i", 0.185, 0.1096, 0.0563], ["H", "2i", 0.1974, 0.67, 0.0799], ["H", "2i", 0.2211, 0.4265, 0.0178], ["H", "2i", 0.2416, 0.436, 0.3335], ["H", "2i", 0.2803, 0.9153, 0.451], ["H", "2i", 0.3567, 0.4177, 0.1273], ["H", "2i", 0.3909, 0.3669, 0.6471], ["H", "2i", 0.3937, 0.6653, 0.1734], ["H", "2i", 0.4016, 0.3825, 0.4198], ["H", "2i", 0.4275, 0.2335, 0.2267], ["H", "2i", 0.4298, 0.8868, 0.5498], ["H", "2i", 0.4795, 0.9369, 0.1538], ["O", "2i", 0.2307, 0.1347, 0.6346], ["O", "2i", 0.2503, 0.8718, 0.8545], ["O", "2i", 0.2538, 0.9753, 0.2415], ["O", "2i", 0.2753, 0.502, 0.7394], ["O", "2i", 0.4326, 0.0992, 0.8957], ["O", "2i", 0.4788, 0.3156, 0.6043], ["N", "2i", 0.0132, 0.5917, 0.8677], ["N", "2i", 0.0411, 0.642, 0.2138], ["N", "2i", 0.0639, 0.1324, 0.3705], ["N", "2i", 0.3318, 0.2273, 0.2784]]}}, "measured": ["Measured at 120 K: a = 5.510 Å, b = 9.529 Å, c = 13.030 Å, α = 104.84°, β = 91.94° and γ = 95.09° (Crystal Structure Report Archive 522, 2008; COD 1520198). The relaxed volume is 5.2% smaller. In the measured cell, the relaxed fractional coordinates put every atom but H within 0.10 Å of its measured place, and every H within 0.45 Å. A measured place of H is often rough, above all where it was found with X-rays, which hardly see H and put it too near the atom that it is bonded to."], "notes_on_the_results": {"notes": ["DFT reaches this structure both by itself and after a learned potential has taken the relaxation's first steps. No distortion of lower symmetry was looked for, except any that an order of spins or orbitals brings, so the crystal may be unstable against one.", "Its volume ends 5% smaller than in the measured structure from which it began. The calculation leaves out thermal and zero-point expansion.", "The strongest bonds, judged by their lengths, form separate C₄H₆O₄ and C₃H₆ON₂ groups, and the shortest contact between those is H–O at 1.48 Å. Between atoms other than H it is O–O at 2.50 Å.", "No moments survive from a start with parallel spins.", "The band gap is indirect, from the zone-boundary point k = (0.5, −0.5, 0.5) to a point near k = (0.38, 0.21, −0.04). The least direct gap lies at the zone-boundary point k = (0.5, −0.5, 0.5). Here k is in the reciprocal axes of the conventional cell."]}, "run_times": {"relaxation_and_ground_state": ["The learned potential PET-MAD, first guess at the structure, which DFT may not use (76 atoms): 68 s on 4 vCPUs (AMD EPYC).", "r²SCAN+rVV10 single point, 2 runs (76 atoms, spin-polarised): 17 s (20 k-points) and 19 s (16 k-points) on 16 vCPUs.", "r²SCAN+rVV10 relaxation, 5 runs (76 atoms): from 14 s (12 k-points, 7 steps) to 34 s (20 k-points, 2 steps) on 16 vCPUs, summing to 2.1 min.", "r²SCAN+rVV10 single point with band energies, 2 runs (76 atoms, 20 k-points): 25 s (bands at 82 k-points) and 35 s (bands at 31 k-points) on 16 vCPUs.", "Together these used 64 vCPU-minutes."]}}